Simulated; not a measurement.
{"formula": "CaAl2O4", "space_group": "P6_3", "property": "shifts of the vibrations at Γ with pressure", "method": {"name": "harmonic modes at Γ, from force constants by perturbation theory in r²SCAN, in cells with 2% less and more volume, with the shape and atoms relaxed", "program": "The DFT code, with our own scripts for the modes and their slopes", "known_error": "In our tests on 14 insulators without moments, half of 62 measured slopes, all under 10 cm⁻¹ per GPa, were met within 0.4, and nine in ten within 1.1."}, "notes": ["A Grüneisen parameter is −d ln ν/d ln V, and a slope is that times the frequency over the bulk modulus, both at zero pressure and 0 K.", "In our tests, two codes' Grüneisen parameters differed by up to 0.15 for lines above 170 cm⁻¹, and mostly by up to 0.4 for those from 90 to 150, and none under 90 was compared. For a line near 90 cm⁻¹ that pressure softens fast, they were −5.9 and −4.4.", "Polar modes are taken at their transverse frequencies.", "The remaining notes are on the crystal's structure and ground state.", "A real form can lie above another if it is made at high pressure or temperature. DFT can also misrank two forms, as r²SCAN puts rutile above anatase, and hcp Co above bcc.", "The gap in r²SCAN is typically 20 to 30% too narrow, by our tests."], "caution": "The crystal's structure or ground state is in some doubt; see the notes after the results.", "values": {"highest_mode_slope_cm-1_per_GPa": 3.3, "highest_mode_gruneisen_parameter": 0.3, "least_gruneisen_parameter_of_modes_from_50_cm-1": -0.6, "modes": [{"frequency_cm-1": 54, "symmetry": "E2", "allowed_in": "Raman", "gruneisen_parameter": 0.0, "slope_cm-1_per_GPa": 0.0, "kinetic_energy_and_motion": "O 49%, Ca 35%, Al 16%"}, {"frequency_cm-1": 64, "symmetry": "B", "allowed_in": "neither Raman nor infrared", "gruneisen_parameter": 0.5, "slope_cm-1_per_GPa": 0.4, "kinetic_energy_and_motion": "O 67%, Ca 26%"}, {"frequency_cm-1": 105, "symmetry": "E1", "allowed_in": "Raman and infrared", "gruneisen_parameter": -0.1, "slope_cm-1_per_GPa": -0.1, "kinetic_energy_and_motion": "O 54%, Ca 28%, Al 19%"}, {"frequency_cm-1": 124, "symmetry": "E1", "allowed_in": "Raman and infrared", "gruneisen_parameter": -0.6, "slope_cm-1_per_GPa": -0.9, "kinetic_energy_and_motion": "O 50%, Ca 42%"}, {"frequency_cm-1": 127, "symmetry": "E2", "allowed_in": "Raman", "gruneisen_parameter": 0.0, "slope_cm-1_per_GPa": 0.0, "kinetic_energy_and_motion": "O 44%, Ca 40%, Al 16%"}, {"frequency_cm-1": 135, "symmetry": "B", "allowed_in": "neither Raman nor infrared", "gruneisen_parameter": 0.6, "slope_cm-1_per_GPa": 1.0, "kinetic_energy_and_motion": "Ca 61%, O 26%"}, {"frequency_cm-1": 135, "symmetry": "E1", "allowed_in": "Raman and infrared", "gruneisen_parameter": 0.2, "slope_cm-1_per_GPa": 0.4, "kinetic_energy_and_motion": "O 64%, Al 19%, Ca 17%"}, {"frequency_cm-1": 138, "symmetry": "A", "allowed_in": "Raman and infrared", "gruneisen_parameter": 0.1, "slope_cm-1_per_GPa": 0.2, "kinetic_energy_and_motion": "Ca 76%"}, {"frequency_cm-1": 139, "symmetry": "E2", "allowed_in": "Raman", "gruneisen_parameter": -0.3, "slope_cm-1_per_GPa": -0.5, "kinetic_energy_and_motion": "O 44%, Ca 34%, Al 21%"}, {"frequency_cm-1": 160, "symmetry": "E2", "allowed_in": "Raman", "gruneisen_parameter": 0.6, "slope_cm-1_per_GPa": 1.1, "kinetic_energy_and_motion": "O 41%, Ca 31%, Al 28%"}, {"frequency_cm-1": 168, "symmetry": "A", "allowed_in": "Raman and infrared", "gruneisen_parameter": 0.1, "slope_cm-1_per_GPa": 0.1, "kinetic_energy_and_motion": "Ca 65%, O 27%"}, {"frequency_cm-1": 170, "symmetry": "E1", "allowed_in": "Raman and infrared", "gruneisen_parameter": 1.12, "slope_cm-1_per_GPa": 2.4, "kinetic_energy_and_motion": "Ca 63%, O 29%"}, {"frequency_cm-1": 174, "symmetry": "B", "allowed_in": "neither Raman nor infrared", "gruneisen_parameter": 1.49, "slope_cm-1_per_GPa": 3.2, "kinetic_energy_and_motion": "Ca 46%, O 33%, Al 21%"}, {"frequency_cm-1": 188, "symmetry": "E2", "allowed_in": "Raman", "gruneisen_parameter": 1.35, "slope_cm-1_per_GPa": 3.1, "kinetic_energy_and_motion": "Ca 69%, O 21%"}, {"frequency_cm-1": 193, "symmetry": "A", "allowed_in": "Raman and infrared", "gruneisen_parameter": 0.12, "slope_cm-1_per_GPa": 0.3, "kinetic_energy_and_motion": "Al 48%, O 45%"}, {"frequency_cm-1": 207, "symmetry": "B", "allowed_in": "neither Raman nor infrared", "gruneisen_parameter": 0.3, "slope_cm-1_per_GPa": 0.8, "kinetic_energy_and_motion": "Ca 45%, O 44%"}, {"frequency_cm-1": 214, "symmetry": "A", "allowed_in": "Raman and infrared", "gruneisen_parameter": 2.42, "slope_cm-1_per_GPa": 6.4, "kinetic_energy_and_motion": "Ca 75%, O 19%"}, {"frequency_cm-1": 219, "symmetry": "B", "allowed_in": "neither Raman nor infrared", "gruneisen_parameter": 0.08, "slope_cm-1_per_GPa": 0.2, "kinetic_energy_and_motion": "O 51%, Al 44%"}, {"frequency_cm-1": 223, "symmetry": "E2", "allowed_in": "Raman", "gruneisen_parameter": 0.49, "slope_cm-1_per_GPa": 1.3, "kinetic_energy_and_motion": "O 61%, Al 26%"}, {"frequency_cm-1": 223, "symmetry": "A", "allowed_in": "Raman and infrared", "gruneisen_parameter": 0.44, "slope_cm-1_per_GPa": 1.2, "kinetic_energy_and_motion": "O 61%, Al 23%, Ca 17%"}, {"frequency_cm-1": 226, "symmetry": "E1", "allowed_in": "Raman and infrared", "gruneisen_parameter": 1.09, "slope_cm-1_per_GPa": 3.0, "kinetic_energy_and_motion": "O 52%, Ca 30%, Al 18%"}, {"frequency_cm-1": 236, "symmetry": "B", "allowed_in": "neither Raman nor infrared", "gruneisen_parameter": 0.19, "slope_cm-1_per_GPa": 0.5, "kinetic_energy_and_motion": "Ca 42%, Al 37%, O 21%"}, {"frequency_cm-1": 245, "symmetry": "E2", "allowed_in": "Raman", "gruneisen_parameter": 0.47, "slope_cm-1_per_GPa": 1.4, "kinetic_energy_and_motion": "O 66%, Al 24%"}, {"frequency_cm-1": 246, "symmetry": "A", "allowed_in": "Raman and infrared", "gruneisen_parameter": 0.22, "slope_cm-1_per_GPa": 0.7, "kinetic_energy_and_motion": "O 59%, Al 22%, Ca 19%"}, {"frequency_cm-1": 253, "symmetry": "E1", "allowed_in": "Raman and infrared", "gruneisen_parameter": 0.51, "slope_cm-1_per_GPa": 1.6, "kinetic_energy_and_motion": "O 49%, Al 29%, Ca 22%"}, {"frequency_cm-1": 267, "symmetry": "B", "allowed_in": "neither Raman nor infrared", "gruneisen_parameter": 0.57, "slope_cm-1_per_GPa": 1.9, "kinetic_energy_and_motion": "O 62%, Al 24%"}, {"frequency_cm-1": 275, "symmetry": "E2", "allowed_in": "Raman", "gruneisen_parameter": 0.24, "slope_cm-1_per_GPa": 0.8, "kinetic_energy_and_motion": "O 64%, Al 26%"}, {"frequency_cm-1": 283, "symmetry": "A", "allowed_in": "Raman and infrared", "gruneisen_parameter": 1.12, "slope_cm-1_per_GPa": 3.9, "kinetic_energy_and_motion": "O 85%"}, {"frequency_cm-1": 287, "symmetry": "B", "allowed_in": "neither Raman nor infrared", "gruneisen_parameter": 0.09, "slope_cm-1_per_GPa": 0.3, "kinetic_energy_and_motion": "Al 49%, O 43%"}, {"frequency_cm-1": 291, "symmetry": "E1", "allowed_in": "Raman and infrared", "gruneisen_parameter": 1.19, "slope_cm-1_per_GPa": 4.3, "kinetic_energy_and_motion": "Ca 45%, O 36%, Al 19%"}, {"frequency_cm-1": 301, "symmetry": "B", "allowed_in": "neither Raman nor infrared", "gruneisen_parameter": 0.12, "slope_cm-1_per_GPa": 0.4, "kinetic_energy_and_motion": "Ca 39%, O 36%, Al 26%"}, {"frequency_cm-1": 304, "symmetry": "A", "allowed_in": "Raman and infrared", "gruneisen_parameter": 0.16, "slope_cm-1_per_GPa": 0.6, "kinetic_energy_and_motion": "O 69%, Al 28%"}, {"frequency_cm-1": 306, "symmetry": "E2", "allowed_in": "Raman", "gruneisen_parameter": 0.49, "slope_cm-1_per_GPa": 1.9, "kinetic_energy_and_motion": "O 73%, Al 24%"}, {"frequency_cm-1": 315, "symmetry": "E1", "allowed_in": "Raman and infrared", "gruneisen_parameter": 0.31, "slope_cm-1_per_GPa": 1.2, "kinetic_energy_and_motion": "O 71%, Al 25%"}, {"frequency_cm-1": 347, "symmetry": "E2", "allowed_in": "Raman", "gruneisen_parameter": 1.15, "slope_cm-1_per_GPa": 4.9, "kinetic_energy_and_motion": "Ca 43%, O 37%, Al 20%"}, {"frequency_cm-1": 358, "symmetry": "B", "allowed_in": "neither Raman nor infrared", "gruneisen_parameter": 0.92, "slope_cm-1_per_GPa": 4.1, "kinetic_energy_and_motion": "O 63%, Al 36%"}, {"frequency_cm-1": 363, "symmetry": "E1", "allowed_in": "Raman and infrared", "gruneisen_parameter": 0.32, "slope_cm-1_per_GPa": 1.4, "kinetic_energy_and_motion": "O 67%, Al 29%"}, {"frequency_cm-1": 364, "symmetry": "A", "allowed_in": "Raman and infrared", "gruneisen_parameter": 0.27, "slope_cm-1_per_GPa": 1.2, "kinetic_energy_and_motion": "O 66%, Al 29%"}, {"frequency_cm-1": 385, "symmetry": "E2", "allowed_in": "Raman", "gruneisen_parameter": -0.2, "slope_cm-1_per_GPa": -0.9, "kinetic_energy_and_motion": "O 67%, Al 31%"}, {"frequency_cm-1": 393, "symmetry": "B", "allowed_in": "neither Raman nor infrared", "gruneisen_parameter": 0.62, "slope_cm-1_per_GPa": 3.0, "kinetic_energy_and_motion": "O 63%, Al 34%"}, {"frequency_cm-1": 399, "symmetry": "A", "allowed_in": "Raman and infrared", "gruneisen_parameter": 0.86, "slope_cm-1_per_GPa": 4.2, "kinetic_energy_and_motion": "O 69%, Al 28%"}, {"frequency_cm-1": 405, "symmetry": "B", "allowed_in": "neither Raman nor infrared", "gruneisen_parameter": 0.42, "slope_cm-1_per_GPa": 2.1, "kinetic_energy_and_motion": "O 88%"}, {"frequency_cm-1": 412, "symmetry": "E1", "allowed_in": "Raman and infrared", "gruneisen_parameter": 0.81, "slope_cm-1_per_GPa": 4.1, "kinetic_energy_and_motion": "O 68%, Al 22%"}, {"frequency_cm-1": 424, "symmetry": "A", "allowed_in": "Raman and infrared", "gruneisen_parameter": 0.13, "slope_cm-1_per_GPa": 0.7, "kinetic_energy_and_motion": "Al 50%, O 49%"}, {"frequency_cm-1": 427, "symmetry": "E2", "allowed_in": "Raman", "gruneisen_parameter": 0.47, "slope_cm-1_per_GPa": 2.5, "kinetic_energy_and_motion": "O 56%, Al 41%"}, {"frequency_cm-1": 432, "symmetry": "E1", "allowed_in": "Raman and infrared", "gruneisen_parameter": 0.27, "slope_cm-1_per_GPa": 1.4, "kinetic_energy_and_motion": "O 53%, Al 43%"}, {"frequency_cm-1": 450, "symmetry": "E1", "allowed_in": "Raman and infrared", "gruneisen_parameter": 0.38, "slope_cm-1_per_GPa": 2.1, "kinetic_energy_and_motion": "O 62%, Al 34%"}, {"frequency_cm-1": 451, "symmetry": "E2", "allowed_in": "Raman", "gruneisen_parameter": 0.71, "slope_cm-1_per_GPa": 3.9, "kinetic_energy_and_motion": "O 76%, Al 20%"}, {"frequency_cm-1": 451, "symmetry": "A", "allowed_in": "Raman and infrared", "gruneisen_parameter": 0.43, "slope_cm-1_per_GPa": 2.4, "kinetic_energy_and_motion": "O 65%, Al 34%"}, {"frequency_cm-1": 455, "symmetry": "B", "allowed_in": "neither Raman nor infrared", "gruneisen_parameter": 0.71, "slope_cm-1_per_GPa": 4.0, "kinetic_energy_and_motion": "O 82%"}, {"frequency_cm-1": 519, "symmetry": "A", "allowed_in": "Raman and infrared", "gruneisen_parameter": 1.07, "slope_cm-1_per_GPa": 6.8, "kinetic_energy_and_motion": "O 94%"}, {"frequency_cm-1": 532, "symmetry": "E1", "allowed_in": "Raman and infrared", "gruneisen_parameter": 0.89, "slope_cm-1_per_GPa": 5.9, "kinetic_energy_and_motion": "O 64%, Al 35%"}, {"frequency_cm-1": 535, "symmetry": "E2", "allowed_in": "Raman", "gruneisen_parameter": 0.82, "slope_cm-1_per_GPa": 5.4, "kinetic_energy_and_motion": "O 69%, Al 30%"}, {"frequency_cm-1": 535, "symmetry": "B", "allowed_in": "neither Raman nor infrared", "gruneisen_parameter": 0.81, "slope_cm-1_per_GPa": 5.4, "kinetic_energy_and_motion": "O 82%, Al 16%"}, {"frequency_cm-1": 574, "symmetry": "E1", "allowed_in": "Raman and infrared", "gruneisen_parameter": 0.66, "slope_cm-1_per_GPa": 4.7, "kinetic_energy_and_motion": "O 60%, Al 39%"}, {"frequency_cm-1": 603, "symmetry": "E2", "allowed_in": "Raman", "gruneisen_parameter": 0.85, "slope_cm-1_per_GPa": 6.3, "kinetic_energy_and_motion": "O 63%, Al 36%; stretches Al–O"}, {"frequency_cm-1": 622, "symmetry": "A", "allowed_in": "Raman and infrared", "gruneisen_parameter": 0.62, "slope_cm-1_per_GPa": 4.7, "kinetic_energy_and_motion": "Al 57%, O 43%; stretches Al–O"}, {"frequency_cm-1": 630, "symmetry": "B", "allowed_in": "neither Raman nor infrared", "gruneisen_parameter": 0.78, "slope_cm-1_per_GPa": 6.0, "kinetic_energy_and_motion": "O 57%, Al 42%; stretches Al–O"}, {"frequency_cm-1": 639, "symmetry": "E2", "allowed_in": "Raman", "gruneisen_parameter": 0.66, "slope_cm-1_per_GPa": 5.2, "kinetic_energy_and_motion": "Al 70%, O 29%; stretches Al–O"}, {"frequency_cm-1": 647, "symmetry": "E1", "allowed_in": "Raman and infrared", "gruneisen_parameter": 0.7, "slope_cm-1_per_GPa": 5.6, "kinetic_energy_and_motion": "Al 59%, O 41%; stretches Al–O"}, {"frequency_cm-1": 670, "symmetry": "E1", "allowed_in": "Raman and infrared", "gruneisen_parameter": 0.76, "slope_cm-1_per_GPa": 6.2, "kinetic_energy_and_motion": "Al 57%, O 42%; stretches Al–O"}, {"frequency_cm-1": 687, "symmetry": "E2", "allowed_in": "Raman", "gruneisen_parameter": 0.8, "slope_cm-1_per_GPa": 6.8, "kinetic_energy_and_motion": "Al 58%, O 42%; stretches Al–O"}, {"frequency_cm-1": 712, "symmetry": "A", "allowed_in": "Raman and infrared", "gruneisen_parameter": 0.56, "slope_cm-1_per_GPa": 4.9, "kinetic_energy_and_motion": "Al 60%, O 40%; stretches Al–O"}, {"frequency_cm-1": 714, "symmetry": "B", "allowed_in": "neither Raman nor infrared", "gruneisen_parameter": 0.65, "slope_cm-1_per_GPa": 5.8, "kinetic_energy_and_motion": "Al 50%, O 49%; stretches Al–O"}, {"frequency_cm-1": 749, "symmetry": "A", "allowed_in": "Raman and infrared", "gruneisen_parameter": 0.71, "slope_cm-1_per_GPa": 6.5, "kinetic_energy_and_motion": "O 54%, Al 46%; stretches Al–O"}, {"frequency_cm-1": 765, "symmetry": "A", "allowed_in": "Raman and infrared", "gruneisen_parameter": 0.39, "slope_cm-1_per_GPa": 3.7, "kinetic_energy_and_motion": "O 78%, Al 21%; stretches Al–O"}, {"frequency_cm-1": 782, "symmetry": "B", "allowed_in": "neither Raman nor infrared", "gruneisen_parameter": 0.71, "slope_cm-1_per_GPa": 6.9, "kinetic_energy_and_motion": "Al 55%, O 45%; stretches Al–O"}, {"frequency_cm-1": 793, "symmetry": "E1", "allowed_in": "Raman and infrared", "gruneisen_parameter": 0.4, "slope_cm-1_per_GPa": 3.9, "kinetic_energy_and_motion": "O 71%, Al 29%; stretches Al–O"}, {"frequency_cm-1": 794, "symmetry": "B", "allowed_in": "neither Raman nor infrared", "gruneisen_parameter": 0.46, "slope_cm-1_per_GPa": 4.5, "kinetic_energy_and_motion": "O 65%, Al 35%; stretches Al–O"}, {"frequency_cm-1": 799, "symmetry": "A", "allowed_in": "Raman and infrared", "gruneisen_parameter": 0.56, "slope_cm-1_per_GPa": 5.5, "kinetic_energy_and_motion": "O 70%, Al 30%; stretches Al–O"}, {"frequency_cm-1": 800, "symmetry": "E2", "allowed_in": "Raman", "gruneisen_parameter": 0.49, "slope_cm-1_per_GPa": 4.9, "kinetic_energy_and_motion": "O 72%, Al 28%; stretches Al–O"}, {"frequency_cm-1": 802, "symmetry": "B", "allowed_in": "neither Raman nor infrared", "gruneisen_parameter": 0.68, "slope_cm-1_per_GPa": 6.7, "kinetic_energy_and_motion": "O 71%, Al 29%; stretches Al–O"}, {"frequency_cm-1": 805, "symmetry": "E2", "allowed_in": "Raman", "gruneisen_parameter": 0.61, "slope_cm-1_per_GPa": 6.0, "kinetic_energy_and_motion": "O 71%, Al 29%; stretches Al–O"}, {"frequency_cm-1": 806, "symmetry": "A", "allowed_in": "Raman and infrared", "gruneisen_parameter": 0.65, "slope_cm-1_per_GPa": 6.4, "kinetic_energy_and_motion": "O 69%, Al 31%; stretches Al–O"}, {"frequency_cm-1": 807, "symmetry": "E1", "allowed_in": "Raman and infrared", "gruneisen_parameter": 0.64, "slope_cm-1_per_GPa": 6.4, "kinetic_energy_and_motion": "O 72%, Al 28%; stretches Al–O"}, {"frequency_cm-1": 833, "symmetry": "B", "allowed_in": "neither Raman nor infrared", "gruneisen_parameter": 0.37, "slope_cm-1_per_GPa": 3.8, "kinetic_energy_and_motion": "O 74%, Al 26%; stretches Al–O"}, {"frequency_cm-1": 842, "symmetry": "A", "allowed_in": "Raman and infrared", "gruneisen_parameter": 0.37, "slope_cm-1_per_GPa": 3.9, "kinetic_energy_and_motion": "O 86%; stretches Al–O"}, {"frequency_cm-1": 849, "symmetry": "E2", "allowed_in": "Raman", "gruneisen_parameter": 0.46, "slope_cm-1_per_GPa": 4.8, "kinetic_energy_and_motion": "O 74%, Al 25%; stretches Al–O"}, {"frequency_cm-1": 858, "symmetry": "E1", "allowed_in": "Raman and infrared", "gruneisen_parameter": 0.48, "slope_cm-1_per_GPa": 5.1, "kinetic_energy_and_motion": "O 74%, Al 25%; stretches Al–O"}, {"frequency_cm-1": 869, "symmetry": "E1", "allowed_in": "Raman and infrared", "gruneisen_parameter": 0.39, "slope_cm-1_per_GPa": 4.2, "kinetic_energy_and_motion": "O 79%, Al 20%; stretches Al–O"}, {"frequency_cm-1": 874, "symmetry": "E2", "allowed_in": "Raman", "gruneisen_parameter": 0.37, "slope_cm-1_per_GPa": 4.0, "kinetic_energy_and_motion": "O 80%, Al 20%; stretches Al–O"}, {"frequency_cm-1": 895, "symmetry": "B", "allowed_in": "neither Raman nor infrared", "gruneisen_parameter": 0.3, "slope_cm-1_per_GPa": 3.3, "kinetic_energy_and_motion": "O 78%, Al 22%; stretches Al–O"}], "bulk_modulus_GPa": 81, "percent_change_of_axes_for_1_percent_of_volume": {"a": 0.23, "c": 0.54}}, "structure": {"cell": {"a": 8.745, "c": 8.094}, "sites": [["Ca", "2a", 0, 0, 0], ["Ca", "2b", "1/3", "2/3", 0.0031], ["Ca", "2b", "1/3", "2/3", 0.5708], ["Al", "6c", 0.0207, 0.3392, 0.705], ["Al", "6c", 0.0278, 0.3419, 0.3118], ["O", "6c", 0.0984, 0.553, 0.787], ["O", "6c", 0.111, 0.2244, 0.8033], ["O", "6c", 0.1216, 0.3837, 0.5092], ["O", "6c", 0.2081, 0.7909, 0.1768]], "relaxed_in": "r²SCAN", "starting_structure": "a calculated one from the Materials Project"}, "ground_state": {"method": "r²SCAN", "program": "dft", "energy_above_hull_meV_per_atom": 20, "magnetic_order": "none"}, "notes_on_the_results": {"notes": ["A separate calculation of its harmonic spectrum, by frozen waves, found no imaginary mode at its own wavevectors.", "The remaining notes are on the crystal's structure and ground state.", "The crystal lies 20 meV per atom above another structure of this formula, one from the Materials Project in space group P2_1/m."]}, "run_times": {"this_property": ["r²SCAN relaxation in a fixed cell, 5 runs (42 atoms, 5×5×5 k-mesh): from 19 s (2 steps) to 39 s (4 steps) on 16 vCPUs (AMD EPYC), summing to 2.6 min.", "r²SCAN DFPT Γ-point phonons with their ground state, 3 runs (42 atoms, 3×3×3 k-mesh): 2.3 to 2.4 min each on 16 vCPUs (AMD EPYC), summing to 7.0 min.", "Together these used 2.6 vCPU-hours."]}}